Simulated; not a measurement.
{"formula": "Ca3AgAu2", "space_group": "Cmmm", "property": "plasma frequency and Fermi velocity", "method": {"name": "r²SCAN", "program": "The DFT code and BoltzTraP2 26.3.1", "known_error": "In our tests on 28 metals, its plasma frequencies missed the measured ones by 13% in the median and were mostly too high, most of all in the magnets Fe and FeSn, at 1.7 and 2.6 times the measured."}, "notes": ["BoltzTraP2 interpolated the bands from 4454 irreducible k-points. The sums over the Fermi surface are at 300 K, without spin–orbit coupling. The plasma frequency is Drude's, unscreened. All electrons are taken to have one mean free path λ, which isn't calculated. Correlations that make electrons heavier are left out."], "structure": {"cell": {"a": 5.136, "b": 15.45, "c": 3.622}, "sites": [["Ca", "2a", 0, 0, 0], ["Ca", "4i", 0, 0.3286, 0], ["Ag", "2c", 0.5, 0, 0.5], ["Au", "4j", 0, 0.1612, 0.5]], "relaxed_in": "r²SCAN", "starting_structure": "a calculated one from the Alexandria database"}, "values": {"plasma_frequency_eV": 6.24, "rms_fermi_velocity_1e5_m_per_s": 7.09, "resistivity_times_mean_free_path_1e-16_ohm_m2": 9.86, "lowest_plasma_frequency_eV": 6.04, "highest_plasma_frequency_eV": 6.46, "resistivity_times_mean_free_path_along_best_axis_1e-16_ohm_m2": 9.47, "resistivity_times_mean_free_path_along_worst_axis_1e-16_ohm_m2": 10.1}, "ground_state": {"method": "r²SCAN", "program": "dft", "energy_above_hull_meV_per_atom": 34, "magnetic_order": "none"}, "notes_on_the_results": {"notes": ["The plasma frequency is 6.46 eV along a, 6.21 along b and 6.04 along c, with a root mean square of 6.24. On their own k-mesh, these sums have 0.71 states per eV and atom at the Fermi level.", "The resistivity times λ is 9.47 × 10⁻¹⁶ Ω m² along a, 10.0 along c and 10.1 along b, with a harmonic mean of 9.86."]}, "run_times": {"this_property": ["r²SCAN single point with band energies (6 atoms, 320 k-points, bands at 100 k-points): 17 s on 4 vCPUs (AMD EPYC).", "r²SCAN single point with band energies, 10 runs (6 atoms, 320 k-points): from 7 s (bands at 238 k-points) to 19 s (bands at 1,573 k-points) on 16 vCPUs (AMD EPYC), summing to 2.2 min.", "BoltzTraP2, band interpolation and Boltzmann transport, 4 runs (6 atoms, 5 bands): from 11 s (100 irreducible k-points) to 18 s (1,573 irreducible k-points) on 4 vCPUs (AMD EPYC), summing to 53 s.", "BoltzTraP2, band interpolation and Boltzmann transport (6 atoms, 5 bands, 4,454 irreducible k-points): 67 s on 32 vCPUs (Intel Xeon).", "Together these used 75 vCPU-minutes."]}}